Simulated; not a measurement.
{"formula": "CoNb4C2S4", "space_group": "P2/m", "property": "Bader charges", "method": {"name": "r²SCAN, with Bader's analysis of the density", "program": "our DFT code", "known_error": "In our tests on over 100 crystals, our DFT code's and VASP's mean charges of an element differed by 0.01 e in the median, and by about 0.3 e at most, in perchlorates, where our DFT code's match a calculation with all the electrons."}, "notes": ["Sites are numbered by element in the order of the structure's list, and are given only where an element's atoms differ by 0.05 e or more.", "A Bader charge is not an oxidation state: in a salt it's usually smaller, and in an alloy it also counts how the atoms share the space.", "Our own script averages the atoms' charges, and gives any maximum of the density on a bond between two like atoms of a non-metal or metalloid to those atoms.", "Electrons between the atoms, as in an electride, count as an atom's unless the density has a maximum there.", "The remaining notes are on the crystal's structure and ground state.", "r²SCAN can give a metal moments that are too large, or that the real one lacks, and can choose the wrong order.", "r²SCAN puts the magnetic metals Cr, Fe and Co too low in energy beside many of their compounds, so this crystal's energy above the hull may be too high."], "values": {"mean_charges_e": {"Co": 0.79, "Nb": 1.74, "C": -1.9, "S": -0.99}, "charges_of_unlike_sites_e": {"S1": -0.95, "S2": -1.02}, "mean_basin_volumes_Å3": {"Co": 10.2, "Nb": 11.7, "C": 12.0, "S": 20.1}}, "structure": {"cell": {"a": 5.753, "b": 3.326, "c": 8.63, "beta": 102.43}, "sites": [["Co", "1a", 0, 0, 0], ["Nb", "2m", 0.1146, 0, 0.3629], ["Nb", "2n", 0.3698, 0.5, 0.6357], ["C", "1f", 0, 0.5, 0.5], ["C", "1g", 0.5, 0, 0.5], ["S", "2m", 0.2763, 0, 0.8323], ["S", "2n", 0.2269, 0.5, 0.1682]], "relaxed_in": "r²SCAN", "starting_structure": "a calculated one from the Materials Project"}, "ground_state": {"method": "r²SCAN", "program": "our DFT code", "energy_above_hull_meV_per_atom": 14, "magnetic_order": "antiferromagnetic"}, "run_times": {"this_property": ["Our DFT code, r²SCAN single point with Bader charges (22 atoms, 320 k-points, spin-polarised): 51 s on 16 vCPUs (AMD EPYC)."]}}